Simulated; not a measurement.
{"material": "Pt₃Si on AlN(0001)", "family": "contacts to nitride semiconductors", "design": {"semiconductor": "AlN", "face": "(0001)", "contact": "Pt3Si"}, "name": "Pt₃Si on AlN(0001)", "semiconductor": "AlN", "semiconductor_face": "(0001)", "contact": "Pt3Si", "contact_structure": "cementite type", "contact_space_group": "Pnma", "spin": "none, so any magnetic order is left out", "terminating_element": null, "segregated_element": null, "method": "Periodic cells of alternating semiconductor and contact, each with two interfaces and its own orientation of the contact, which takes the strain. The learned potential PET-MAD chose each cell's endings and arrangement. Our DFT code then relaxed all but the semiconductor's middle in r²SCAN (PAW, 480 eV). A barrier joins r²SCAN's Fermi level to the bulk's HSE06 band edges through the electrostatic potential in that middle, with spin–orbit coupling in the valence edge. It is the named face's, and the interface energy is the mean of that face's and the opposite one's. The interface energy is against the bulk semiconductor and the strained contact, whose strain energy is the learned potential's, at the chemical potentials given, which are in the middle of any range that is left free, and against the pure element for any added atoms. That with no reservoir has each cell at the potentials that favour it least, of those that the two crystals allow. A relaxation has settled once its forces are under 0.12 eV/Å and the next step promises under 0.03 eV, or once they are under 0.35 eV/Å and two steps have gained under 0.03 eV.", "check_against_measurements": {"summary": "This method failed its comparison with measurements on such contacts. Against published electron barriers of 13 contacts on GaN and AlN, it was 1.16 eV off (root mean square), though studies of n-type and p-type layers differ by more than that among themselves. Within one study, the difference between two contacts was 1.00 eV off, which is worse than the 0.42 eV of predicting none. AlGaN₂, BN, most compounds and interface energies are unchecked. That comparison came before the search was made to favour stoichiometric faces, and a rerun of most of its cases was still worse than predicting none. The calculated gaps of GaN and AlN are 3.15 and 5.61 eV, against a measured 3.43 (Liu et al., MRS Proceedings) and 6.02 (Physical Review B 82, 075208, 2010). So these values are this method's, and aren't known to be a real contact's.", "properties": {}}, "notes": ["on this polar face the barrier is rough, as the potential's slope in the semiconductor's middle is followed in a straight line to the face", "every interface is clean and at 0 K; the search lets the outer 3 to 4 Å of each crystal mix, which for a reactive metal can take up most or all of the contact, as that may be only 11 Å thick", "the search is short and can miss the lowest arrangement, and the barriers have no image lowering or band bending", "the k-mesh is shifted to leave out the zone's centre, so states at a band's very edge aren't sampled; a negative barrier means that the Fermi level lies in the band, and its size is rough", "VASP supplied the band edges' small steps from the k-mesh to the true extrema, and the spin–orbit shift", "in choosing the cells, any more or less N than a stoichiometric face has was priced at whichever end of the semiconductor's range of chemical potentials favours it least", "the search could add or remove outer atoms, so the element that meets the contact needn't be the one that usually ends this face"], "electron_barrier_eV": 3.06, "hole_barrier_eV": 2.55, "hse06_band_gap_eV": 5.61, "interface_energy_J_per_m2": 1.37, "interface_energy_with_no_reservoir_J_per_m2": 1.46, "values_are": "means over the cells", "cells_without_a_result": 0, "barrier_standard_error_eV": 0.19, "barrier_standard_error_is": "from the 0.27 eV by which such a contact's cells usually scatter", "chemical_potentials_against_the_elements_eV": {"Al": -1.63, "N": -1.63, "Pt": -0.36, "Si": -1.07}, "cells": [{"contact_face": "(110)", "contact_strains_percent": [-1.4, -2.9], "area_angstrom2": 50.1, "formula": "Al54N54Pt41Si14", "electron_barrier_eV": 3.1, "hole_barrier_eV": 2.5, "interface_energy_J_per_m2": 1.45, "rough_electron_barrier_at_the_opposite_face_eV": 2.89, "k_mesh": [6, 4, 1], "largest_force_eV_per_angstrom": 0.112, "relaxation_settled": true, "thickest_mixed_layer_angstrom": 0.0, "contact_atoms": 55, "contact_atoms_over_3.6_angstrom_from_the_semiconductors": 40, "structure_from_the_learned_potential": {"lattice_angstrom": [[0.0, 5.38, 0.0], [-9.318, 0.0, 0.0], [-2.473, -0.543, 39.194]], "species": ["Pt", "Pt", "Pt", "Pt", "Si", "Pt", "Pt", "Pt", "Pt", "Pt", "Pt", "Si", "Si", "N", "N", "N", "N", "N", "N", "Al", "Al", "Al", "Al", "Al", "Al", "N", "N", "N", "N", "N", "N", "Al", "Al", "Al", "Al", "Al", "Al", "N", "N", "N", "N", "N", "N", "Al", "Al", "Al", "Al", "Al", "Al", "N", "N", "N", "N", "N", "N", "Al", "Al", "Al", "Al", "Al", "Al", "N", "N", "N", "N", "N", "N", "Al", "Al", "Al", "Al", "Al", "Al", "N", "N", "N", "N", "N", "N", "Al", "Al", "Al", "Al", "Al", "Al", "N", "N", "N", "N", "N", "N", "Al", "Al", "Al", "Al", "Al", "Al", "N", "N", "N", "N", "N", "N", "Al", "Al", "Al", "Al", "Al", "Al", "N", "N", "N", "N", "N", "N", "Al", "Al", "Al", "Al", "Al", "Al", "Pt", "Pt", "Pt", "Pt", "Pt", "Pt", "Si", "Si", "Si", "Pt", "Pt", "Pt", "Pt", "Pt", "Si", "Pt", "Pt", "Si", "Pt", "Pt", "Pt", "Pt", "Si", "Pt", "Pt", "Si", "Pt", "Pt", "Pt", "Pt", "Si", "Pt", "Pt", "Si", "Pt", "Pt", "Pt", "Pt", "Si", "Pt", "Pt", "Si"], "cartesian_positions_angstrom": [[-6.515, 1.604, -14.672], [0.05, 1.091, -14.608], [-7.402, 4.315, -14.622], [-4.757, 3.69, -14.396], [-0.139, 3.382, -13.964], [-2.268, 4.813, -14.162], [-4.158, 1.335, -13.025], [-6.284, 5.178, -12.302], [-7.705, 2.375, -12.306], [-1.705, 2.652, -12.312], [-0.064, 5.194, -12.251], [-5.427, 3.024, -12.045], [-2.348, 0.307, -11.965], [-4.756, 2.753, -10.36], [-3.001, 0.018, -10.326], [-6.177, 0.013, -10.176], [-7.79, 2.662, -10.18], [-1.592, 2.682, -10.168], [-9.299, 5.347, -10.123], [-4.623, 4.535, -9.704], [-3.156, 1.838, -9.702], [-7.738, 4.464, -9.682], [-0.021, 1.775, -9.672], [-6.264, 1.78, -9.636], [-1.497, 4.444, -9.598], [-4.626, 4.484, -7.81], [-3.141, 1.791, -7.809], [-7.748, 4.475, -7.762], [-6.205, 1.796, -7.757], [-0.012, 1.791, -7.757], [-1.56, 4.478, -7.731], [-6.2, 5.373, -7.182], [-7.774, 2.687, -7.168], [-1.566, 2.676, -7.171], [-9.303, 5.376, -7.17], [-4.665, 2.699, -7.166], [-3.104, 0.007, -7.162], [-6.203, 5.376, -5.282], [-7.766, 2.685, -5.271], [-3.108, 5.386, -5.273], [-4.658, 2.695, -5.276], [0.003, -0.005, -5.271], [-1.562, 2.683, -5.276], [-7.761, 4.48, -4.681], [-0.002, 1.789, -4.68], [-4.658, 4.485, -4.673], [-6.213, 1.791, -4.681], [-1.552, 4.481, -4.682], [-3.109, 1.795, -4.671], [-7.765, 4.483, -2.781], [0.0, 1.793, -2.781], [-4.659, 4.483, -2.781], [-6.212, 1.793, -2.781], [-1.553, 4.483, -2.781], [-3.106, 1.793, -2.781], [-6.212, 5.38, -2.193], [-7.765, 2.69, -2.193], [-3.106, 5.38, -2.193], [-4.659, 2.69, -2.193], [0.0, 0.0, -2.193], [-1.553, 2.69, -2.193], [-6.212, 5.38, -0.294], [-7.765, 2.69, -0.294], [-3.106, 5.38, -0.294], [-4.659, 2.69, -0.294], [0.0, 0.0, -0.294], [-1.553, 2.69, -0.294], [-7.765, 4.483, 0.294], [0.0, 1.793, 0.294], [-4.659, 4.483, 0.294], [-6.212, 1.793, 0.294], [-1.553, 4.483, 0.294], [-3.106, 1.793, 0.294], [-7.765, 4.483, 2.193], [0.0, 1.793, 2.193], [-4.659, 4.483, 2.193], [-6.212, 1.793, 2.193], [-1.553, 4.483, 2.193], [-3.106, 1.793, 2.193], [-6.212, 5.38, 2.781], [-7.765, 2.69, 2.781], [-3.106, 5.38, 2.781], [-4.659, 2.69, 2.781], [0.0, 0.0, 2.781], [-1.553, 2.69, 2.781], [-6.212, 5.38, 4.687], [-7.767, 2.69, 4.681], [-3.104, 5.38, 4.678], [-4.657, 2.689, 4.688], [-0.002, 0.001, 4.688], [-1.552, 2.691, 4.687], [-7.767, 4.48, 5.267], [0.0, 1.795, 5.272], [-4.653, 4.487, 5.265], [-6.216, 1.796, 5.266], [-1.558, 4.485, 5.274], [-3.102, 1.789, 5.27], [-4.648, 4.494, 7.168], [-6.218, 1.799, 7.172], [-7.768, 4.477, 7.174], [-3.099, 1.785, 7.175], [-9.315, 1.797, 7.18], [-1.562, 4.487, 7.182], [-4.652, 2.696, 7.726], [-6.211, 5.378, 7.731], [-0.004, 5.38, 7.748], [-1.554, 2.693, 7.758], [-7.767, 2.691, 7.77], [-3.105, 0.004, 7.791], [-4.648, 2.701, 9.609], [-6.215, 5.372, 9.629], [-0.004, 5.378, 9.648], [-1.551, 2.694, 9.659], [-7.763, 2.689, 9.714], [-3.109, 0.004, 9.741], [-6.168, 1.783, 10.221], [-7.769, 4.511, 10.259], [-4.686, 4.465, 10.275], [-0.024, 1.776, 10.279], [-3.116, 1.829, 10.298], [-1.532, 4.475, 10.313], [-5.639, 1.484, 12.614], [-5.104, 4.155, 12.729], [-3.06, 2.33, 12.731], [-7.682, 4.998, 12.756], [-0.418, 1.593, 12.757], [-1.12, 4.25, 12.792], [-7.654, 2.677, 12.841], [-3.149, 0.017, 13.158], [-9.147, 0.04, 14.75], [-7.214, 1.601, 14.94], [-4.679, 0.465, 15.103], [-1.945, 1.026, 15.218], [-0.131, 3.156, 15.289], [-2.929, 3.731, 15.257], [-5.054, 2.758, 15.619], [-6.946, 4.318, 15.713], [-8.943, 0.956, 17.046], [-1.57, 2.635, 17.136], [-3.72, 1.675, 17.521], [-6.487, 2.236, 17.566], [-1.912, 4.924, 17.635], [-4.69, 4.38, 17.59], [-6.857, 5.296, 17.968], [-8.79, 3.675, 18.126], [-1.35, 1.713, 19.346], [-3.311, 0.074, 19.494], [-5.46, 1.038, 19.874], [-8.238, 0.465, 19.873], [-3.65, 3.15, 19.951], [-6.418, 3.72, 19.942], [-8.57, 2.757, 20.326], [-1.234, 4.396, 20.489], [-3.07, 0.987, 21.701], [-4.977, 2.599, 21.886], [-7.152, 1.705, 22.249], [-0.651, 2.224, 22.184], [-5.329, 4.916, 22.234], [-8.178, 4.366, 22.243], [-1.034, 5.299, 22.718], [-2.936, 3.622, 22.922], [-4.88, 1.635, 24.123], [-6.84, -0.037, 24.003]]}, "structure_relaxed_in_r2scan": {"lattice_angstrom": [[0.0, 5.38, 0.0], [-9.318, 0.0, 0.0], [-2.362, -0.56, 39.185]], "species": ["Pt", "Pt", "Pt", "Pt", "Si", "Pt", "Pt", "Pt", "Pt", "Pt", "Pt", "Si", "Si", "N", "N", "N", "N", "N", "N", "Al", "Al", "Al", "Al", "Al", "Al", "N", "N", "N", "N", "N", "N", "Al", "Al", "Al", "Al", "Al", "Al", "N", "N", "N", "N", "N", "N", "Al", "Al", "Al", "Al", "Al", "Al", "N", "N", "N", "N", "N", "N", "Al", "Al", "Al", "Al", "Al", "Al", "N", "N", "N", "N", "N", "N", "Al", "Al", "Al", "Al", "Al", "Al", "N", "N", "N", "N", "N", "N", "Al", "Al", "Al", "Al", "Al", "Al", "N", "N", "N", "N", "N", "N", "Al", "Al", "Al", "Al", "Al", "Al", "N", "N", "N", "N", "N", "N", "Al", "Al", "Al", "Al", "Al", "Al", "N", "N", "N", "N", "N", "N", "Al", "Al", "Al", "Al", "Al", "Al", "Pt", "Pt", "Pt", "Pt", "Pt", "Pt", "Si", "Si", "Si", "Pt", "Pt", "Pt", "Pt", "Pt", "Si", "Pt", "Pt", "Si", "Pt", "Pt", "Pt", "Pt", "Si", "Pt", "Pt", "Si", "Pt", "Pt", "Pt", "Pt", "Si", "Pt", "Pt", "Si", "Pt", "Pt", "Pt", "Pt", "Si", "Pt", "Pt", "Si"], "cartesian_positions_angstrom": [[-6.512, 1.576, -14.68], [0.046, 1.074, -14.553], [-7.404, 4.29, -14.6], [-4.748, 3.677, -14.401], [-0.165, 3.369, -13.975], [-2.273, 4.831, -14.168], [-4.123, 1.345, -13.049], [-6.262, 5.186, -12.294], [-7.672, 2.325, -12.297], [-1.718, 2.648, -12.294], [-0.066, 5.116, -12.226], [-5.407, 3.024, -12.052], [-2.334, 0.305, -11.961], [-4.762, 2.764, -10.349], [-2.994, 0.023, -10.322], [-6.178, 0.02, -10.174], [-7.796, 2.67, -10.185], [-1.588, 2.691, -10.159], [-9.291, 5.356, -10.101], [-4.621, 4.541, -9.709], [-3.158, 1.846, -9.708], [-7.735, 4.468, -9.672], [-0.021, 1.78, -9.668], [-6.267, 1.79, -9.641], [-1.492, 4.452, -9.596], [-4.626, 4.487, -7.804], [-3.143, 1.793, -7.805], [-7.746, 4.474, -7.75], [-6.207, 1.797, -7.753], [-0.01, 1.795, -7.747], [-1.56, 4.48, -7.722], [-6.198, 5.374, -7.182], [-7.772, 2.688, -7.164], [-1.567, 2.677, -7.172], [-9.303, 5.378, -7.171], [-4.665, 2.701, -7.169], [-3.104, 0.009, -7.161], [-6.202, 5.378, -5.279], [-7.765, 2.686, -5.266], [-3.108, 5.387, -5.271], [-4.659, 2.698, -5.275], [0.003, -0.003, -5.269], [-1.563, 2.684, -5.273], [-7.761, 4.482, -4.682], [-0.002, 1.79, -4.681], [-4.657, 4.487, -4.674], [-6.212, 1.792, -4.681], [-1.552, 4.482, -4.684], [-3.11, 1.797, -4.672], [-7.765, 4.483, -2.781], [0.0, 1.793, -2.781], [-4.659, 4.483, -2.781], [-6.212, 1.793, -2.781], [-1.553, 4.483, -2.781], [-3.106, 1.793, -2.781], [-6.212, 5.38, -2.193], [-7.765, 2.69, -2.193], [-3.106, 5.38, -2.193], [-4.659, 2.69, -2.193], [0.0, 0.0, -2.193], [-1.553, 2.69, -2.193], [-6.212, 5.38, -0.294], [-7.765, 2.69, -0.294], [-3.106, 5.38, -0.294], [-4.659, 2.69, -0.294], [0.0, 0.0, -0.294], [-1.553, 2.69, -0.294], [-7.765, 4.483, 0.294], [0.0, 1.793, 0.294], [-4.659, 4.483, 0.294], [-6.212, 1.793, 0.294], [-1.553, 4.483, 0.294], [-3.106, 1.793, 0.294], [-7.765, 4.483, 2.193], [0.0, 1.793, 2.193], [-4.659, 4.483, 2.193], [-6.212, 1.793, 2.193], [-1.553, 4.483, 2.193], [-3.106, 1.793, 2.193], [-6.212, 5.38, 2.781], [-7.765, 2.69, 2.781], [-3.106, 5.38, 2.781], [-4.659, 2.69, 2.781], [0.0, 0.0, 2.781], [-1.553, 2.69, 2.781], [-6.215, 5.382, 4.685], [-7.769, 2.693, 4.678], [-3.105, 5.383, 4.675], [-4.66, 2.692, 4.686], [-0.004, 0.003, 4.686], [-1.553, 2.693, 4.685], [-7.771, 4.483, 5.27], [-0.001, 1.797, 5.276], [-4.654, 4.491, 5.265], [-6.219, 1.799, 5.266], [-1.559, 4.487, 5.276], [-3.103, 1.791, 5.271], [-4.651, 4.499, 7.164], [-6.225, 1.805, 7.168], [-7.777, 4.481, 7.173], [-3.102, 1.789, 7.172], [-9.318, 1.8, 7.183], [-1.565, 4.491, 7.18], [-4.656, 2.699, 7.723], [-6.217, 5.382, 7.727], [-0.011, 5.383, 7.764], [-1.557, 2.698, 7.766], [-7.773, 2.696, 7.782], [-3.107, 0.008, 7.798], [-4.656, 2.707, 9.599], [-6.223, 5.381, 9.614], [-0.014, 5.382, 9.664], [-1.557, 2.704, 9.664], [-7.771, 2.697, 9.722], [-3.115, 0.012, 9.741], [-6.175, 1.786, 10.215], [-7.769, 4.523, 10.267], [-4.695, 4.473, 10.255], [-0.032, 1.783, 10.29], [-3.124, 1.839, 10.29], [-1.545, 4.48, 10.333], [-5.672, 1.466, 12.609], [-5.162, 4.149, 12.676], [-3.111, 2.355, 12.721], [-7.727, 4.992, 12.772], [-0.426, 1.659, 12.778], [-1.228, 4.311, 12.855], [-7.647, 2.687, 12.843], [-3.27, 0.059, 13.16], [-9.2, 0.051, 14.746], [-7.264, 1.577, 14.951], [-4.761, 0.422, 15.13], [-2.006, 1.033, 15.167], [-0.187, 3.162, 15.284], [-2.998, 3.712, 15.283], [-5.098, 2.726, 15.678], [-6.997, 4.282, 15.714], [-8.987, 0.97, 17.045], [-1.601, 2.629, 17.14], [-3.741, 1.67, 17.505], [-6.542, 2.217, 17.586], [-1.936, 4.927, 17.609], [-4.716, 4.364, 17.641], [-6.883, 5.273, 17.964], [-8.834, 3.692, 18.131], [-1.318, 1.695, 19.34], [-3.277, 0.053, 19.502], [-5.427, 1.014, 19.833], [-8.218, 0.443, 19.89], [-3.608, 3.127, 19.938], [-6.399, 3.692, 19.965], [-8.547, 2.742, 20.313], [-1.203, 4.38, 20.509], [-2.97, 0.995, 21.688], [-4.903, 2.585, 21.873], [-7.065, 1.672, 22.21], [-0.567, 2.207, 22.19], [-5.226, 4.905, 22.191], [-8.086, 4.344, 22.266], [-0.946, 5.282, 22.739], [-2.841, 3.628, 22.917], [-4.735, 1.621, 24.081], [-6.712, -0.056, 23.976]]}}, {"contact_face": "(011)", "contact_strains_percent": [-0.7, -4.9], "area_angstrom2": 50.1, "formula": "Al54N54Pt34Si12", "electron_barrier_eV": 3.02, "hole_barrier_eV": 2.59, "interface_energy_J_per_m2": 1.3, "rough_electron_barrier_at_the_opposite_face_eV": 3.01, "k_mesh": [6, 4, 1], "largest_force_eV_per_angstrom": 0.106, "relaxation_settled": true, "thickest_mixed_layer_angstrom": 0.0, "contact_atoms": 46, "contact_atoms_over_3.6_angstrom_from_the_semiconductors": 30, "structure_from_the_learned_potential": {"lattice_angstrom": [[0.0, 5.38, 0.0], [-9.318, 0.0, 0.0], [-2.945, -0.532, 36.584]], "species": ["Pt", "Pt", "Si", "Si", "Pt", "Pt", "Pt", "Pt", "Pt", "Pt", "Pt", "Pt", "Si", "Si", "N", "N", "N", "N", "N", "N", "Al", "Al", "Al", "Al", "Al", "Al", "N", "N", "N", "N", "N", "N", "Al", "Al", "Al", "Al", "Al", "Al", "N", "N", "N", "N", "N", "N", "Al", "Al", "Al", "Al", "Al", "Al", "N", "N", "N", "N", "N", "N", "Al", "Al", "Al", "Al", "Al", "Al", "N", "N", "N", "N", "N", "N", "Al", "Al", "Al", "Al", "Al", "Al", "N", "N", "N", "N", "N", "N", "Al", "Al", "Al", "Al", "Al", "Al", "N", "N", "N", "N", "N", "N", "Al", "Al", "Al", "Al", "Al", "Al", "N", "N", "N", "N", "N", "N", "Al", "Al", "Al", "Al", "Al", "Al", "N", "N", "N", "N", "N", "N", "Al", "Al", "Al", "Al", "Al", "Al", "Pt", "Pt", "Pt", "Pt", "Pt", "Pt", "Si", "Si", "Si", "Si", "Pt", "Pt", "Pt", "Pt", "Pt", "Pt", "Pt", "Pt", "Si", "Si", "Pt", "Pt", "Pt", "Pt", "Pt", "Pt", "Pt", "Pt", "Si", "Si", "Pt", "Pt"], "cartesian_positions_angstrom": [[-5.267, 3.67, -14.884], [-0.619, 4.364, -14.873], [-7.652, 3.26, -14.425], [-2.996, 4.76, -14.414], [-0.196, 1.686, -14.497], [-4.85, 0.967, -14.493], [-7.287, 0.093, -13.663], [-2.616, 2.554, -13.625], [-5.033, 2.82, -12.293], [-0.366, 5.238, -12.285], [-8.081, 2.391, -12.271], [-3.431, 0.249, -12.259], [-5.757, 5.052, -12.016], [-1.076, 3.013, -11.996], [-6.179, 5.34, -10.317], [-1.519, 2.715, -10.303], [-4.672, 2.698, -10.192], [-0.013, 5.373, -10.181], [-7.769, 2.666, -10.183], [-3.114, 0.006, -10.165], [-3.108, 1.806, -9.715], [-7.776, 4.463, -9.707], [-6.208, 1.784, -9.704], [-1.559, 4.517, -9.645], [-9.304, 1.769, -9.638], [-4.626, 4.459, -9.601], [-7.755, 4.485, -7.796], [-3.095, 1.808, -7.795], [-6.211, 1.772, -7.789], [-1.559, 4.477, -7.756], [-0.012, 1.792, -7.755], [-4.664, 4.484, -7.735], [-7.76, 2.686, -7.189], [-4.66, 2.678, -7.178], [-9.314, 5.372, -7.174], [-3.104, 0.013, -7.172], [-6.219, -0.002, -7.159], [-1.558, 2.691, -7.156], [-6.216, 5.378, -5.268], [-7.763, 2.689, -5.286], [-3.105, 5.384, -5.275], [-4.66, 2.684, -5.278], [0.002, -0.004, -5.277], [-1.555, 2.688, -5.266], [-7.766, 4.479, -4.677], [0.002, 1.792, -4.682], [-4.659, 4.481, -4.683], [-6.214, 1.792, -4.678], [-1.553, 4.484, -4.679], [-3.108, 1.793, -4.674], [-7.765, 4.483, -2.781], [0.0, 1.793, -2.781], [-4.659, 4.483, -2.781], [-6.212, 1.793, -2.781], [-1.553, 4.483, -2.781], [-3.106, 1.793, -2.781], [-6.212, 5.38, -2.193], [-7.765, 2.69, -2.193], [-3.106, 5.38, -2.193], [-4.659, 2.69, -2.193], [0.0, 0.0, -2.193], [-1.553, 2.69, -2.193], [-6.212, 5.38, -0.294], [-7.765, 2.69, -0.294], [-3.106, 5.38, -0.294], [-4.659, 2.69, -0.294], [0.0, 0.0, -0.294], [-1.553, 2.69, -0.294], [-7.765, 4.483, 0.294], [0.0, 1.793, 0.294], [-4.659, 4.483, 0.294], [-6.212, 1.793, 0.294], [-1.553, 4.483, 0.294], [-3.106, 1.793, 0.294], [-7.765, 4.483, 2.193], [0.0, 1.793, 2.193], [-4.659, 4.483, 2.193], [-6.212, 1.793, 2.193], [-1.553, 4.483, 2.193], [-3.106, 1.793, 2.193], [-6.212, 5.38, 2.781], [-7.765, 2.69, 2.781], [-3.106, 5.38, 2.781], [-4.659, 2.69, 2.781], [0.0, 0.0, 2.781], [-1.553, 2.69, 2.781], [-6.212, 5.382, 4.686], [-7.764, 2.69, 4.679], [-3.107, 5.378, 4.679], [-4.659, 2.692, 4.687], [0.001, -0.002, 4.687], [-1.554, 2.69, 4.687], [-7.762, 4.48, 5.269], [0.004, 1.795, 5.264], [-4.658, 4.487, 5.27], [-6.214, 1.797, 5.27], [-1.557, 4.485, 5.267], [-3.108, 1.788, 5.266], [-3.11, 1.783, 7.171], [-9.31, 1.796, 7.168], [-1.56, 4.487, 7.176], [-7.759, 4.476, 7.177], [-6.214, 1.803, 7.178], [-4.657, 4.493, 7.18], [-1.556, 2.684, 7.727], [-9.312, 5.38, 7.735], [-4.654, 2.698, 7.743], [-6.214, 0.011, 7.754], [-7.765, 2.689, 7.777], [-3.109, 5.379, 7.782], [-1.56, 2.673, 9.622], [-9.308, 5.375, 9.636], [-4.635, 2.714, 9.649], [-6.225, 0.035, 9.666], [-7.776, 2.682, 9.718], [-3.104, 5.37, 9.732], [-1.519, 4.456, 10.242], [-0.037, 1.778, 10.262], [-7.759, 4.494, 10.289], [-3.096, 1.807, 10.291], [-6.174, 1.828, 10.306], [-4.706, 4.502, 10.316], [-5.732, 3.053, 12.518], [-1.037, 3.878, 12.605], [-5.167, 0.363, 12.648], [-0.525, 1.181, 12.695], [-7.839, 4.802, 12.822], [-3.2, 2.16, 12.834], [-3.204, 4.588, 13.142], [-7.921, 2.42, 13.143], [-6.388, 5.028, 14.788], [-1.782, 1.983, 14.809], [-6.433, 1.976, 15.022], [-1.763, 5.038, 15.062], [-4.381, 3.915, 15.192], [-9.068, 3.052, 15.233], [-3.921, 1.195, 15.698], [-8.547, 0.402, 15.67], [-2.148, 3.077, 16.962], [-6.787, 3.917, 16.937], [-4.6, 2.582, 17.493], [-9.249, 4.417, 17.473], [-6.456, 1.198, 17.742], [-1.788, 0.414, 17.766], [-9.003, 2.138, 17.957], [-4.342, 4.86, 17.953], [-3.249, 2.2, 19.412], [-7.904, 4.77, 19.396], [-5.779, 3.144, 19.882], [-1.122, 3.829, 19.888], [-7.624, 1.686, 19.892], [-2.974, 5.279, 19.9], [-0.704, 1.129, 20.444], [-5.375, 0.462, 20.453]]}, "structure_relaxed_in_r2scan": {"lattice_angstrom": [[0.0, 5.38, 0.0], [-9.318, 0.0, 0.0], [-2.947, -0.528, 36.569]], "species": ["Pt", "Pt", "Si", "Si", "Pt", "Pt", "Pt", "Pt", "Pt", "Pt", "Pt", "Pt", "Si", "Si", "N", "N", "N", "N", "N", "N", "Al", "Al", "Al", "Al", "Al", "Al", "N", "N", "N", "N", "N", "N", "Al", "Al", "Al", "Al", "Al", "Al", "N", "N", "N", "N", "N", "N", "Al", "Al", "Al", "Al", "Al", "Al", "N", "N", "N", "N", "N", "N", "Al", "Al", "Al", "Al", "Al", "Al", "N", "N", "N", "N", "N", "N", "Al", "Al", "Al", "Al", "Al", "Al", "N", "N", "N", "N", "N", "N", "Al", "Al", "Al", "Al", "Al", "Al", "N", "N", "N", "N", "N", "N", "Al", "Al", "Al", "Al", "Al", "Al", "N", "N", "N", "N", "N", "N", "Al", "Al", "Al", "Al", "Al", "Al", "N", "N", "N", "N", "N", "N", "Al", "Al", "Al", "Al", "Al", "Al", "Pt", "Pt", "Pt", "Pt", "Pt", "Pt", "Si", "Si", "Si", "Si", "Pt", "Pt", "Pt", "Pt", "Pt", "Pt", "Pt", "Pt", "Si", "Si", "Pt", "Pt", "Pt", "Pt", "Pt", "Pt", "Pt", "Pt", "Si", "Si", "Pt", "Pt"], "cartesian_positions_angstrom": [[-5.32, 3.644, -14.893], [-0.669, 4.391, -14.878], [-7.708, 3.302, -14.422], [-3.054, 4.714, -14.411], [-0.207, 1.715, -14.486], [-4.865, 0.939, -14.482], [-7.302, 0.09, -13.61], [-2.621, 2.556, -13.57], [-5.064, 2.816, -12.294], [-0.411, 5.256, -12.282], [-8.073, 2.415, -12.266], [-3.43, 0.224, -12.258], [-5.739, 5.042, -12.012], [-1.05, 3.034, -11.987], [-6.168, 5.339, -10.314], [-1.506, 2.726, -10.296], [-4.67, 2.699, -10.183], [-0.012, 5.381, -10.174], [-7.765, 2.667, -10.175], [-3.113, 0.01, -10.157], [-3.102, 1.813, -9.72], [-7.775, 4.467, -9.709], [-6.202, 1.785, -9.698], [-1.556, 4.526, -9.637], [-9.3, 1.774, -9.633], [-4.621, 4.458, -9.597], [-7.753, 4.487, -7.789], [-3.091, 1.81, -7.791], [-6.21, 1.771, -7.779], [-1.558, 4.477, -7.745], [-0.01, 1.794, -7.745], [-4.663, 4.485, -7.725], [-7.757, 2.689, -7.188], [-4.658, 2.677, -7.179], [-9.312, 5.373, -7.174], [-3.103, 0.016, -7.171], [-6.218, -0.003, -7.156], [-1.556, 2.692, -7.153], [-6.215, 5.379, -5.264], [-7.761, 2.691, -5.282], [-3.104, 5.385, -5.272], [-4.658, 2.685, -5.276], [0.004, -0.003, -5.274], [-1.554, 2.69, -5.262], [-7.765, 4.48, -4.678], [0.004, 1.792, -4.683], [-4.657, 4.482, -4.684], [-6.212, 1.793, -4.68], [-1.552, 4.486, -4.68], [-3.107, 1.794, -4.675], [-7.765, 4.483, -2.781], [0.0, 1.793, -2.781], [-4.659, 4.483, -2.781], [-6.212, 1.793, -2.781], [-1.553, 4.483, -2.781], [-3.106, 1.793, -2.781], [-6.212, 5.38, -2.193], [-7.765, 2.69, -2.193], [-3.106, 5.38, -2.193], [-4.659, 2.69, -2.193], [0.0, 0.0, -2.193], [-1.553, 2.69, -2.193], [-6.212, 5.38, -0.294], [-7.765, 2.69, -0.294], [-3.106, 5.38, -0.294], [-4.659, 2.69, -0.294], [0.0, 0.0, -0.294], [-1.553, 2.69, -0.294], [-7.765, 4.483, 0.294], [0.0, 1.793, 0.294], [-4.659, 4.483, 0.294], [-6.212, 1.793, 0.294], [-1.553, 4.483, 0.294], [-3.106, 1.793, 0.294], [-7.765, 4.483, 2.193], [0.0, 1.793, 2.193], [-4.659, 4.483, 2.193], [-6.212, 1.793, 2.193], [-1.553, 4.483, 2.193], [-3.106, 1.793, 2.193], [-6.212, 5.38, 2.781], [-7.765, 2.69, 2.781], [-3.106, 5.38, 2.781], [-4.659, 2.69, 2.781], [0.0, 0.0, 2.781], [-1.553, 2.69, 2.781], [-6.214, 5.384, 4.686], [-7.766, 2.692, 4.678], [-3.109, 5.381, 4.678], [-4.662, 2.695, 4.687], [-0.002, 0.0, 4.686], [-1.557, 2.691, 4.684], [-7.765, 4.481, 5.27], [0.001, 1.797, 5.265], [-4.66, 4.49, 5.273], [-6.217, 1.799, 5.274], [-1.56, 4.486, 5.269], [-3.111, 1.79, 5.268], [-3.115, 1.786, 7.17], [-9.316, 1.799, 7.164], [-1.566, 4.486, 7.173], [-7.764, 4.478, 7.172], [-6.22, 1.808, 7.18], [-4.663, 4.5, 7.179], [-1.56, 2.684, 7.737], [-9.319, 5.381, 7.734], [-4.658, 2.704, 7.748], [-6.222, 0.015, 7.758], [-7.774, 2.692, 7.784], [-3.112, 5.382, 7.788], [-1.566, 2.67, 9.626], [-9.316, 5.376, 9.62], [-4.636, 2.725, 9.644], [-6.24, 0.04, 9.661], [-7.787, 2.689, 9.717], [-3.107, 5.374, 9.727], [-1.524, 4.459, 10.235], [-0.042, 1.77, 10.268], [-7.774, 4.504, 10.285], [-3.107, 1.809, 10.292], [-6.18, 1.838, 10.288], [-4.714, 4.517, 10.305], [-5.709, 2.987, 12.508], [-1.016, 3.9, 12.592], [-5.112, 0.307, 12.671], [-0.464, 1.2, 12.716], [-7.817, 4.785, 12.824], [-3.17, 2.124, 12.839], [-3.189, 4.508, 13.144], [-7.888, 2.434, 13.14], [-6.403, 5.006, 14.804], [-1.773, 1.983, 14.824], [-6.383, 1.946, 15.002], [-1.722, 5.045, 15.034], [-4.374, 3.934, 15.198], [-9.047, 3.035, 15.224], [-3.882, 1.197, 15.737], [-8.518, 0.399, 15.713], [-2.124, 3.09, 16.964], [-6.769, 3.889, 16.947], [-4.62, 2.599, 17.486], [-9.275, 4.388, 17.467], [-6.448, 1.175, 17.722], [-1.784, 0.426, 17.742], [-8.988, 2.131, 17.978], [-4.33, 4.855, 17.982], [-3.278, 2.198, 19.401], [-7.936, 4.779, 19.385], [-5.809, 3.153, 19.868], [-1.15, 3.824, 19.873], [-7.615, 1.67, 19.898], [-2.965, 5.301, 19.906], [-0.727, 1.125, 20.474], [-5.397, 0.47, 20.488]]}}], "notes_on_the_results": {"notes": ["the search could add or remove atoms at the chemical potentials given, as if from a reservoir, and the interface energy includes what that gained; had the two crystals been their only source, with pure elements left over, the same cells would give 1.46 J/m², or less if those elements reacted in turn"]}, "run_times": ["structure search with the learned potential PET-MAD, 2 runs (154 to 163 atoms): 805 to 813 s each on 16 vCPUs (AMD EPYC).", "r²SCAN relaxation in our DFT code, 2 runs (154 to 163 atoms): 195 to 311 s each on 16 vCPUs (AMD EPYC).", "r²SCAN single point in our DFT code (163 atoms): 673 s on 16 vCPUs (AMD EPYC).", "r²SCAN single point in our DFT code (154 atoms): 184 s on 16 vCPUs (AMD EPYC)."]}